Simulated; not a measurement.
{"material": "amorphous Ta₀.₈Zr₀.₂O₂.₄ on 4H-SiC", "family": "amorphous insulators on GaN and silicon carbide", "design": {"channel": "4H-SiC", "host": "Ta", "guest": "Zr", "share": 0.2, "nitrogen": 0}, "what": "one cell of amorphous Ta₀.₈Zr₀.₂O₂.₄", "formula": "Ta24Zr6O72", "method": "Quenched from the melt with the learned potential PET-MAD, which also gave the vibrations, and relaxed with its cell in r²SCAN (our DFT code). The gap with vibrations is from one snapshot, so its difference from the gap at rest is noisy. A gap is at Γ. It passes over one filled level for every 20 anions, and up to as many empty ones that are spread over fewer than ten atoms. The optical permittivity is from r²SCAN in VASP.", "check_against_measurements": {"summary": "Barriers for holes were compared with 18 photoemission values from three groups, mostly of simple oxides on GaN. A change of insulator within one group's values was 0.63 eV off, against 1.03 eV for predicting no change, but among the metal oxides alone it was hardly better than predicting no change. Barriers for electrons failed the same check (1.6 eV off, no better than no change), and oxynitrides, the interface's own dipole and the other properties are unchecked.", "properties": {"barrier for holes": {"bar": "missed, with an error in a change of 0.63 eV, where 0.5 was allowed and predicting no change gives 1.03", "least_change_taken_as_resolved": "0.65 eV"}}, "failed": {"barrier for electrons": "an error in a change of 1.63 eV, against a bar of 0.50 and 1.60 for predicting no change"}}, "known_limit": "Against 12 measured cases on GaN and SiC, ten of this method's conduction edges were within about 0.8 eV, as often high as low. MgO's was about 3 eV too low, and that of an oxide of Al and Ti 1.5 eV too high. So a change in the barrier for electrons between insulators was no better than predicting none.", "caveats": ["By our own rule, a cell is partly crystallised if its cations' strongest Bragg peak is over half a perfect crystal's. Glassy ones have 0.15 to 0.4 of it, and some lie between.", "The hybrid's gaps of these glasses can miss those of real films by about 2 eV either way. Silica's is 9.9 eV against a measured 8.9 (Afanas'ev and Stesmans, 2000), and MgO's barriers on GaN are 2.3 eV for holes and 0.1 for electrons, against a measured 1.2 and 2.8 (Supardan and colleagues, 2019)."], "quench_ps": 13.8, "partly_crystallised": false, "density_g_cm3": 6.563, "optical_permittivity_zz": 4.04, "gap_ev": {"r2scan": 3.932, "hse06": 4.988, "dielectric_dependent_pbe0": 5.733, "dielectric_dependent_pbe0_with_vibrations": 5.584}, "cations": {"Ta": {"anions_around": 5.583, "median_bond_angstrom": 1.957}, "Zr": {"anions_around": 6.5, "median_bond_angstrom": 2.141}}, "largest_force_left_ev_angstrom": 0.044, "structure_from_learned_potential": {"lattice_angstrom": [[11.525, 0.0, 0.0], [0.0, 11.525, 0.0], [0.0, 0.0, 11.525]], "sites_fractional": [["O", 0.0547, 0.9302, 0.893], ["O", 0.9388, 0.1522, 0.8933], ["O", 0.8258, 0.0319, 0.2736], ["O", 0.3074, 0.9476, 0.6093], ["Ta", 0.7843, 0.6562, 0.7647], ["Zr", 0.2089, 0.9588, 0.0104], ["O", 0.0818, 0.586, 0.5959], ["Ta", 0.1597, 0.6583, 0.1243], ["O", 0.8173, 0.876, 0.083], ["O", 0.9474, 0.7009, 0.7501], ["Ta", 0.024, 0.3787, 0.2129], ["O", 0.8398, 0.7004, 0.9257], ["O", 0.1186, 0.495, 0.1152], ["O", 0.5631, 0.7323, 0.0296], ["O", 0.6822, 0.1243, 0.7756], ["Ta", 0.1099, 0.4303, 0.9394], ["Ta", 0.9961, 0.0315, 0.7639], ["Ta", 0.8284, 0.7372, 0.3858], ["O", 0.4027, 0.3163, 0.1559], ["Ta", 0.4607, 0.2057, 0.2573], ["O", 0.1442, 0.7883, 0.4849], ["O", 0.8479, 0.365, 0.1453], ["O", 0.7353, 0.3053, 0.9123], ["Ta", 0.9237, 0.9299, 0.1888], ["O", 0.5614, 0.3697, 0.719], ["O", 0.5019, 0.9471, 0.7168], ["O", 0.7762, 0.5664, 0.6268], ["O", 0.2942, 0.9366, 0.8552], ["O", 0.3859, 0.7896, 0.3492], ["O", 0.7002, 0.5422, 0.8454], ["O", 0.188, 0.7816, 0.0058], ["O", 0.5785, 0.9307, 0.2441], ["O", 0.7891, 0.6873, 0.2227], ["Ta", 0.7653, 0.4476, 0.5127], ["O", 0.6823, 0.7766, 0.7447], ["O", 0.0457, 0.2985, 0.0607], ["O", 0.4944, 0.9886, 0.4454], ["O", 0.3436, 0.9028, 0.1234], ["O", 0.7428, 0.378, 0.3381], ["O", 0.3259, 0.6251, 0.0791], ["O", 0.3493, 0.3816, 0.6346], ["Ta", 0.2361, 0.2564, 0.7033], ["Ta", 0.7492, 0.1586, 0.6169], ["Ta", 0.1008, 0.4542, 0.4933], ["O", 0.1367, 0.3244, 0.5732], ["O", 0.2628, 0.125, 0.035], ["O", 0.1871, 0.6964, 0.2734], ["Zr", 0.7342, 0.7192, 0.0601], ["O", 0.3463, 0.7266, 0.5876], ["Ta", 0.4388, 0.6502, 0.9696], ["Zr", 0.0288, 0.7501, 0.9127], ["O", 0.3618, 0.0791, 0.2849], ["O", 0.6321, 0.9697, 0.9253], ["O", 0.6178, 0.1625, 0.287], ["O", 0.9443, 0.5225, 0.2558], ["O", 0.3331, 0.2247, 0.831], ["O", 0.1139, 0.5895, 0.9121], ["O", 0.5224, 0.2757, 0.9359], ["Ta", 0.3607, 0.2466, 0.999], ["Ta", 0.6067, 0.404, 0.8616], ["O", 0.1677, 0.7665, 0.7455], ["O", 0.4026, 0.7216, 0.8304], ["O", 0.1263, 0.3956, 0.3359], ["Ta", 0.0491, 0.7494, 0.6154], ["O", 0.0225, 0.9145, 0.6526], ["O", 0.501, 0.1317, 0.088], ["O", 0.5939, 0.4332, 0.5089], ["O", 0.8388, 0.9483, 0.7928], ["Ta", 0.4214, 0.9235, 0.2613], ["O", 0.4394, 0.2876, 0.3993], ["O", 0.1518, 0.3695, 0.7953], ["O", 0.0057, 0.7152, 0.0871], ["O", 0.7537, 0.5837, 0.3957], ["O", 0.7015, 0.5396, 0.0979], ["O", 0.9077, 0.7341, 0.5259], ["O", 0.7659, 0.1544, 0.4475], ["Zr", 0.7978, 0.2168, 0.2635], ["O", 0.8998, 0.125, 0.6595], ["O", 0.2616, 0.3735, 0.989], ["Ta", 0.7829, 0.5081, 0.2339], ["O", 0.9675, 0.2385, 0.2814], ["Zr", 0.6351, 0.1367, 0.9776], ["O", 0.1299, 0.1273, 0.7328], ["O", 0.345, 0.1705, 0.5954], ["O", 0.7688, 0.3235, 0.6185], ["O", 0.6934, 0.9956, 0.5891], ["O", 0.7767, 0.1663, 0.083], ["Ta", 0.276, 0.7036, 0.4432], ["Ta", 0.8884, 0.2729, 0.9813], ["Zr", 0.6676, 0.0093, 0.3951], ["Ta", 0.4431, 0.0371, 0.5926], ["O", 0.9329, 0.4407, 0.4829], ["Ta", 0.6795, 0.9505, 0.7694], ["O", 0.0619, 0.9798, 0.1261], ["O", 0.9493, 0.8231, 0.3085], ["O", 0.2453, 0.5455, 0.4497], ["O", 0.488, 0.5031, 0.9303], ["O", 0.9434, 0.4094, 0.9058], ["Ta", 0.3174, 0.8327, 0.7331], ["O", 0.7167, 0.8416, 0.4117], ["Ta", 0.4792, 0.3261, 0.5592], ["O", 0.5607, 0.1792, 0.5851]]}, "structure_after_r2scan": {"lattice_angstrom": [[11.466, -0.183, 0.106], [-0.183, 11.603, -0.205], [0.106, -0.205, 11.497]], "sites_fractional": [["O", 0.0558, 0.9393, 0.888], ["O", 0.9379, 0.1559, 0.8881], ["O", 0.8258, 0.0177, 0.2608], ["O", 0.3098, 0.9548, 0.6114], ["Ta", 0.7852, 0.6551, 0.7692], ["Zr", 0.2124, 0.9676, 0.013], ["O", 0.0889, 0.5929, 0.5924], ["Ta", 0.1517, 0.6712, 0.1215], ["O", 0.8028, 0.8569, 0.0798], ["O", 0.9459, 0.7134, 0.7472], ["Ta", 0.0219, 0.3825, 0.2134], ["O", 0.8507, 0.6872, 0.9288], ["O", 0.1007, 0.5108, 0.112], ["O", 0.562, 0.7205, 0.0287], ["O", 0.6819, 0.1196, 0.7722], ["Ta", 0.1006, 0.4414, 0.9374], ["Ta", 0.9985, 0.0359, 0.7619], ["Ta", 0.8262, 0.7303, 0.3866], ["O", 0.4062, 0.3115, 0.1613], ["Ta", 0.4668, 0.2009, 0.2574], ["O", 0.1492, 0.7935, 0.4812], ["O", 0.8451, 0.3586, 0.1471], ["O", 0.7309, 0.3049, 0.9176], ["Ta", 0.9244, 0.906, 0.1767], ["O", 0.5653, 0.3596, 0.7296], ["O", 0.4979, 0.9369, 0.714], ["O", 0.7842, 0.5568, 0.6366], ["O", 0.2976, 0.9467, 0.8566], ["O", 0.3875, 0.7869, 0.3386], ["O", 0.6903, 0.55, 0.8588], ["O", 0.1838, 0.7923, 0.0008], ["O", 0.5811, 0.9232, 0.239], ["O", 0.7859, 0.6721, 0.2232], ["Ta", 0.7727, 0.441, 0.5143], ["O", 0.6845, 0.7717, 0.7463], ["O", 0.0428, 0.3062, 0.0555], ["O", 0.4929, 0.9821, 0.4408], ["O", 0.3425, 0.9098, 0.1221], ["O", 0.7489, 0.3654, 0.3466], ["O", 0.3152, 0.6366, 0.0719], ["O", 0.3552, 0.3859, 0.6359], ["Ta", 0.2397, 0.2651, 0.7012], ["Ta", 0.753, 0.1529, 0.6141], ["Ta", 0.1096, 0.4579, 0.4926], ["O", 0.1445, 0.3306, 0.5706], ["O", 0.2616, 0.1383, 0.0383], ["O", 0.182, 0.7003, 0.2716], ["Zr", 0.7307, 0.6942, 0.0586], ["O", 0.3517, 0.7364, 0.5826], ["Ta", 0.4323, 0.6491, 0.9618], ["Zr", 0.0294, 0.7613, 0.9069], ["O", 0.3642, 0.0783, 0.2907], ["O", 0.6232, 0.9687, 0.92], ["O", 0.6217, 0.1569, 0.2977], ["O", 0.9379, 0.5192, 0.2632], ["O", 0.3275, 0.2432, 0.8344], ["O", 0.1038, 0.6004, 0.9146], ["O", 0.5172, 0.276, 0.9505], ["Ta", 0.3484, 0.2688, 0.0026], ["Ta", 0.6036, 0.4036, 0.8725], ["O", 0.1687, 0.7752, 0.7422], ["O", 0.4003, 0.7273, 0.8288], ["O", 0.13, 0.4041, 0.3296], ["Ta", 0.0514, 0.7561, 0.611], ["O", 0.0254, 0.9186, 0.6474], ["O", 0.5176, 0.1235, 0.1036], ["O", 0.6008, 0.4319, 0.5207], ["O", 0.8377, 0.9501, 0.7908], ["Ta", 0.4237, 0.9239, 0.2598], ["O", 0.4471, 0.2882, 0.4027], ["O", 0.1537, 0.3795, 0.7958], ["O", 0.001, 0.7461, 0.0966], ["O", 0.751, 0.5742, 0.4013], ["O", 0.6902, 0.5181, 0.104], ["O", 0.9087, 0.7303, 0.5243], ["O", 0.777, 0.137, 0.4447], ["Zr", 0.8025, 0.2, 0.2628], ["O", 0.9016, 0.1198, 0.656], ["O", 0.2516, 0.3911, 0.9984], ["Ta", 0.7757, 0.4952, 0.2392], ["O", 0.9699, 0.2409, 0.2785], ["Zr", 0.6319, 0.1353, 0.977], ["O", 0.1308, 0.1358, 0.7287], ["O", 0.3574, 0.1721, 0.6052], ["O", 0.7754, 0.3157, 0.6136], ["O", 0.6825, 0.9903, 0.5865], ["O", 0.7779, 0.1609, 0.0779], ["Ta", 0.2804, 0.7074, 0.4405], ["Ta", 0.8845, 0.2736, 0.9813], ["Zr", 0.6708, 0.9967, 0.3894], ["Ta", 0.4536, 0.0359, 0.5929], ["O", 0.9411, 0.4409, 0.4839], ["Ta", 0.6788, 0.946, 0.7672], ["O", 0.0581, 0.9805, 0.1222], ["O", 0.9438, 0.8227, 0.3128], ["O", 0.2552, 0.5489, 0.4429], ["O", 0.4716, 0.4977, 0.9256], ["O", 0.9369, 0.4125, 0.9063], ["Ta", 0.3245, 0.8416, 0.7328], ["O", 0.7122, 0.8306, 0.4132], ["Ta", 0.4846, 0.3221, 0.5624], ["O", 0.569, 0.1774, 0.5796]]}, "run_times": ["r²SCAN and HSE06 on the channel's crystal in our DFT code (8 atoms): 8 s on 16 vCPUs (Intel Xeon).", "melt, quench and vibrations of the glass with PET-MAD, 6 runs (102 atoms): 1,715 to 2,335 s each on 4 vCPUs (AMD EPYC).", "r²SCAN relaxation of the glass in our DFT code, 6 runs (102 atoms): 155 to 706 s each on 16 vCPUs (AMD EPYC, Intel Xeon).", "levels of the glass in our DFT code, once with HSE06 and twice with dielectric-dependent PBE0, 6 runs (102 atoms): 249 to 494 s each on 16 vCPUs (AMD EPYC, Intel Xeon).", "melt and quench of the insulator on the channel with PET-MAD, 10 runs (265 atoms): 671 to 2,036 s each on 16 vCPUs (AMD EPYC, Intel Xeon).", "r²SCAN relaxation of the stack in our DFT code, 10 runs (361 atoms): 168 to 348 s each on 16 vCPUs (AMD EPYC, Intel Xeon)."]}